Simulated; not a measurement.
{"formula": "Mg2Ir3Zn3", "space_group": "Amm2", "property": "orbital make-up of the electronic states", "method": {"name": "r²SCAN, with Löwdin's projections of the states", "program": "our DFT code", "known_error": "In our tests on 61 crystals, our DFT code and VASP agreed within 0.05 eV on a centre and 1 point on a share nine times in ten, but another choice of orbitals often changes a share by 10 to 60% of itself, and typically moves a centre by 0.1 eV, or by 0.3 for an early metal's d and 0.7 for a metal's p."}, "notes": ["Our DFT code projects the states on free atoms' orbitals, made orthogonal by Löwdin's method, and our own script averages over energy, so counts and shares are approximate.", "A shell's centre is the mean energy of the middle 80% of its filled states, over all its element's atoms, and its marks are the means around their 10% and 90% points. Its count includes its share of the bonds, so a formally empty shell has one too.", "In our tests against measurement (in arXiv:1505.05245 and arXiv:2007.11150), r²SCAN put the d states of Zn and Cd 1.6 to 3.2 eV too high.", "Energies are from the Fermi level, and states are counted down to −12 eV, or −17 for Zn 3d. A shell may have gaps between its marks, so its centre is a mean and needn't be a level. Weight in a distant band can pull a mark far out, and the centre too.", "Densities of states are of both spins, and are converged to about 5%, except beside narrow peaks and in dips. Those at the Fermi level are averaged over about 0.1 eV, so beside a steep edge they take in its tail.", "The rest of the states lies in shells that aren't named, such as most elements' outer s, or in no orbital, as between the atoms. Most metals' empty p shells aren't projected on, so their neighbours' counts and shares take in part of that weight.", "These states are calculated without spin–orbit coupling, which would split Ir 5d."], "structure": {"cell": {"a": 2.867, "b": 11.842, "c": 7.002}, "sites": [["Mg", "4d", 0, 0.1241, 0], ["Ir", "2b", 0.5, 0, 0.2574], ["Ir", "4e", 0.5, 0.1833, 0.6826], ["Zn", "2a", 0, 0, 0.6211], ["Zn", "4d", 0, 0.1684, 0.3715]], "relaxed_in": "r²SCAN", "starting_structure": "a calculated one from the Alexandria database"}, "values": {"filled_shells": {"Ir 5d": {"electrons_per_atom": 8.6, "centre_eV": -2.07, "lower_mark_eV": -4.6, "upper_mark_eV": -0.5}, "Zn 3d": {"electrons_per_atom": 10.0, "centre_eV": -6.92, "lower_mark_eV": -7.3, "upper_mark_eV": -6.1}}, "states_at_the_fermi_level_per_eV_per_atom": 0.44, "mean_states_per_eV_per_atom_in_ranges_from_the_fermi_level": {"−1.5 to 0 eV": 1.01, "−0.3 to 0 eV": 0.68, "0 to 0.3 eV": 0.27, "0 to 1.5 eV": 0.25}, "shares_at_the_fermi_level_percent": {"Ir 5d": 73, "Zn 3d": 2, "the rest": 26}, "states_at_the_fermi_level_per_eV_per_atom_of_its_element": {"Ir 5d": 0.85, "Zn 3d": 0.021}}, "ground_state": {"method": "r²SCAN", "program": "our DFT code", "energy_above_hull_meV_per_atom": 52, "magnetic_order": "none"}, "notes_on_the_results": {"notes": ["Within 1.5 eV of the Fermi level the density of states, per eV and atom and averaged over about 0.1 eV, is highest (1.36) at −1.30 eV. It stays above half of that from −2.12 to −0.12 eV, which reaches beyond those 1.5 eV. Within 1.5 eV of the Fermi level it is lowest (0.22) at the upper end of that range."]}, "run_times": {"this_property": ["Our DFT code, r²SCAN single point with density of states (8 atoms, 432 k-points, 2,783-point k-mesh for the density of states): 36 s on 16 vCPUs (AMD EPYC)."]}}